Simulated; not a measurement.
{"formula": "Gd3Bi5O12", "space_group": "I-43m", "property": "band gap and magnetic moments under pressure", "method": {"name": "r²SCAN, from cells of slightly less and more volume with the shape and atoms relaxed, at 0 K", "program": "dft", "known_error": "In our tests of r²SCAN on nine mostly stiff crystals without moments, the gap's dE/d ln V was on average 1.0 eV from the measured one and its dE/dP 7 meV per GPa, though a soft crystal's error per GPa can be many times that, and those tests say nothing of a magnet's slopes."}, "notes": ["The slopes leave out spin–orbit coupling, which can change them.", "The remaining notes are on the crystal's structure and ground state.", "With spin–orbit coupling a gap in r²SCAN is usually too narrow, so it needn't be nearer the real one than the gap without.", "r²SCAN can choose the wrong magnetic order, or give one to a crystal that really has none."], "caution": "The crystal's structure or ground state is in some doubt; see the notes after the results.", "structure": {"cell": {"a": 11.077}, "sites": [["Gd", "12d", 0.25, 0.5, 0], ["Bi", "8c", 0.24, 0.24, 0.24], ["Bi", "12e", 0.2811, 0, 0], ["O", "24g", 0.1048, 0.1048, 0.395], ["O", "24g", 0.1374, 0.1374, 0.6561]], "relaxed_in": "r²SCAN", "starting_structure": "a guess, made by putting other elements into a known structure and scaling its cell"}, "values": {"gap_slope_with_pressure_meV_per_GPa": -27.5, "gap_slope_with_log_volume_eV": 1.83, "least_direct_gap_slope_with_log_volume_eV": 1.79, "log_moment_slope_with_log_volume": 0.01, "hydrostatic_bulk_modulus_GPa": 66.5}, "ground_state": {"method": "r²SCAN", "program": "dft", "energy_above_hull_meV_per_atom": 0, "band_gap_eV": 3.17, "band_gap_with_spin_orbit_eV": 3.07, "magnetic_order": "ferrimagnetic", "kind_of_order_is_decided_in_this_method": false}, "notes_on_the_results": {"notes": ["With 2% less and more volume (steps of 0.02 in ln V), and the shape and atoms relaxed, in the same magnetic order, the pressure changes by +1.40 and −1.26 GPa, which is a bulk modulus of 66.5 GPa.", "The r²SCAN gap changes by −40 meV when squeezed and by +33 meV when stretched, so dE/d ln V is 1.83 eV and dE/dP is −27.5 meV per GPa.", "The least direct gap changes by −39 meV when squeezed and by +32 meV when stretched, so its dE/d ln V is 1.79 eV and its dE/dP is −26.9 meV per GPa.", "The integral of the spin density's size, which is 1.06 μB per atom, changes by −0.02% when squeezed and by +0.02% when stretched, so d ln m/d ln V is 0.01. The net moment doesn't change.", "The remaining notes are on the crystal's structure and ground state.", "The magnetic order is undecided, since the lowest states are too close to rank with confidence.", "The gap depends on the order: in r²SCAN and on the same k-points, another state, with opposed spins and no net moment, has a gap that is 0.06 eV wider.", "The ground state's band edges weren't searched for again with spin–orbit coupling, so its gap with that may be too wide.", "Without spin–orbit coupling, a wide gap in r²SCAN of an oxide of Bi is typically within about 10% of the measured edge of absorption."]}, "run_times": {"this_property": ["r²SCAN relaxation in a fixed cell, 5 runs (40 atoms, 4×4×4 k-mesh, spin-polarised): from 75 s (1 step) to 3.1 min (5 steps) on 16 vCPUs (AMD EPYC), summing to 11 min.", "r²SCAN single point with band energies, 3 runs (40 atoms, 4×4×4 k-mesh, bands at 34 k-points, spin-polarised): 98 s to 2.3 min each on 16 vCPUs (AMD EPYC), summing to 6.2 min.", "Together these used 4.6 vCPU-hours."]}}